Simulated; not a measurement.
{"formula": "AuSnGeTe3", "space_group": "P2_1/m", "property": "orbital make-up of the electronic states", "method": {"name": "r²SCAN+rVV10, with Löwdin's projections of the states", "program": "our DFT code", "known_error": "In our tests on 61 crystals, our DFT code and VASP agreed within 0.05 eV on a centre and 1 point on a share nine times in ten, but another choice of orbitals often changes a share by 10 to 60% of itself, and typically moves a centre by 0.1 eV, or by 0.3 for an early metal's d and 0.7 for a metal's p."}, "notes": ["Our DFT code projects the states on free atoms' orbitals, made orthogonal by Löwdin's method, and our own script averages over energy, so counts and shares are approximate.", "A shell's centre is the mean energy of the middle 80% of its filled states, over all its element's atoms, and its marks are the means around their 10% and 90% points. Its count includes its share of the bonds, so a formally empty shell has one too.", "Energies are from the Fermi level, and states are counted down to −12 eV, or −17 for Sn 5s, Sn 5p, Ge 4s, Ge 4p, Te 5s and Te 5p. A shell may have gaps between its marks, so its centre is a mean and needn't be a level. Weight in a distant band can pull a mark far out, and the centre too.", "Densities of states are of both spins, and are converged to about 5%, except beside narrow peaks and in dips. Those at the Fermi level are averaged over about 0.1 eV, so beside a steep edge they take in its tail.", "The rest of the states lies in shells that aren't named, such as most elements' outer s, or in no orbital, as between the atoms. Most metals' empty p shells aren't projected on, so their neighbours' counts and shares take in part of that weight.", "These states are calculated without spin–orbit coupling, which would split Au 5d, Sn 5p and Te 5p."], "structure": {"cell": {"a": 8.373, "b": 4.318, "c": 9.304, "beta": 99.28}, "sites": [["Au", "2e", 0.1023, 0.25, 0.0076], ["Sn", "2e", 0.1554, 0.25, 0.6915], ["Ge", "2e", 0.6486, 0.25, 0.6419], ["Te", "2e", 0.1181, 0.25, 0.3658], ["Te", "2e", 0.5833, 0.25, 0.319], ["Te", "2e", 0.709, 0.25, 0.9556]], "relaxed_in": "r²SCAN+rVV10", "starting_structure": "a calculated one from the Alexandria database"}, "values": {"filled_shells": {"Au 5d": {"electrons_per_atom": 9.6, "centre_eV": -4.63, "lower_mark_eV": -6.2, "upper_mark_eV": -3.0}, "Sn 5s": {"electrons_per_atom": 1.8, "centre_eV": -6.35, "lower_mark_eV": -9.7, "upper_mark_eV": -1.1}, "Sn 5p": {"electrons_per_atom": 2.1, "centre_eV": null, "lower_mark_eV": null, "upper_mark_eV": -1.1}, "Ge 4s": {"electrons_per_atom": 1.8, "centre_eV": -7.55, "lower_mark_eV": -11.5, "upper_mark_eV": -1.4}, "Ge 4p": {"electrons_per_atom": 2.2, "centre_eV": null, "lower_mark_eV": null, "upper_mark_eV": -1.3}, "Te 5s": {"electrons_per_atom": 1.8, "centre_eV": -11.32, "lower_mark_eV": -12.6, "upper_mark_eV": -6.2}, "Te 5p": {"electrons_per_atom": 4.2, "centre_eV": -2.88, "lower_mark_eV": -6.5, "upper_mark_eV": -0.7}}, "states_at_the_fermi_level_per_eV_per_atom": 0.34, "mean_states_per_eV_per_atom_in_ranges_from_the_fermi_level": {"−1.5 to 0 eV": 0.54, "−0.3 to 0 eV": 0.34, "0 to 0.3 eV": 0.32, "0 to 1.5 eV": 0.29}, "shares_at_the_fermi_level_percent": {"Te 5p": 64, "Ge 4s": 8, "Au 5d": 6, "Sn 5p": 6, "Sn 5s": 6, "Ge 4p": 5, "Te 5s": 2, "the rest": 4}, "states_at_the_fermi_level_per_eV_per_atom_of_its_element": {"Au 5d": 0.13, "Sn 5s": 0.11, "Sn 5p": 0.11, "Ge 4s": 0.17, "Ge 4p": 0.092, "Te 5s": 0.01, "Te 5p": 0.43}}, "ground_state": {"method": "r²SCAN+rVV10", "program": "our DFT code", "energy_above_hull_meV_per_atom": 58, "magnetic_order": "none"}, "notes_on_the_results": {"notes": ["Part of Sn 5p lies far down, among the s bands, which pull its lower mark down to −10.5 eV, and can pull its centre too, which comes out at −3.82 eV, so neither is given as a value.", "Part of Ge 4p lies far down, among the s bands, which pull its lower mark down to −11.1 eV, and can pull its centre too, which comes out at −4.08 eV, so neither is given as a value.", "Within 1.5 eV of the Fermi level the density of states, per eV and atom and averaged over about 0.1 eV, is highest (0.67) at −1.30 eV. Within 1.5 eV of the Fermi level it is lowest (0.066) at +0.75 eV."]}, "run_times": {"this_property": ["Our DFT code, r²SCAN+rVV10 single point with density of states (12 atoms, 160 k-points, 840-point k-mesh for the density of states): 52 s on 16 vCPUs (AMD EPYC)."]}}